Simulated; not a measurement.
{"formula": "Rb3Cd2MnBr9", "space_group": "P-3m1", "property": "effective masses", "method": {"name": "r²SCAN+U+rVV10 without spin–orbit coupling or phonons, as the bare bands' conductivity masses, averaged over each edge's carriers at 300 K", "program": "The DFT code and BoltzTraP2 26.3.1", "known_error": "We have no test on magnets, whose masses depend strongly on the functional and the U."}, "notes": ["A carrier's mass is the harmonic mean over directions.", "The distance to the next band is the least at one k-point, among the states within 0.1 eV of the edge.", "The masses are averaged over magnetic domains.", "The moments are held in their order, which a real crystal may have lost at 300 K. Another order, even of nearly the same energy, can halve or double a heavy mass.", "These masses can depend strongly on the U, and with the same U two codes differed by a quarter in one of our tests. Real carriers in such a crystal may hop as small polarons, which are left out.", "The remaining notes are on the crystal's structure and ground state.", "In our tests on five chlorides and bromides, the gap in r²SCAN with a U was up to 1.5 eV too narrow.", "r²SCAN+U+rVV10 can choose the wrong magnetic order, or give one to a crystal that really has none."], "values": {"electron_mass_mₑ": 0.24, "electron_masses_by_direction_mₑ": {"in the ab plane": 0.23, "along c": 0.25}, "electron_density_of_states_mass_mₑ": 0.23, "effective_density_of_conduction_states_at_300_K_per_cm3": 2.8e+18, "distance_to_the_next_conduction_band_of_its_spin_eV": 1.7, "hole_mass_mₑ": 0.66, "hole_masses_by_direction_mₑ": {"in the ab plane": 0.64, "along c": 0.7}, "hole_density_of_states_mass_mₑ": 1.4, "effective_density_of_valence_states_at_300_K_per_cm3": 4.2e+19, "distance_to_the_next_valence_band_of_its_spin_eV": 0.21}, "structure": {"cell": {"a": 7.658, "c": 9.379}, "sites": [["Rb", "1a", 0, 0, 0], ["Rb", "2d", "1/3", "2/3", 0.3323], ["Cd", "2d", "1/3", "2/3", 0.829], ["Mn", "1b", 0, 0, 0.5], ["Br", "3e", 0.5, 0, 0], ["Br", "6i", 0.164, 0.836, 0.6631]], "relaxed_in": "r²SCAN+U+rVV10 (U = 1.7 eV on Mn)", "starting_structure": "a calculated one from the Alexandria database"}, "ground_state": {"method": "r²SCAN+U+rVV10", "program": "dft", "energy_above_hull_meV_per_atom": 42, "magnetic_order": "antiferromagnetic"}, "notes_on_the_results": {"notes": ["The magnetic cell is twice as large as the crystal's primitive cell. That folds the bands, so the next band can be the same one, brought from another wavevector."]}, "run_times": {"this_property": ["r²SCAN+U+rVV10 single point with band energies, 7 runs (30 atoms, 72 k-points, spin-polarised): from 63 s (bands at 1 k-point) to 4.7 min (bands at 320 k-points) on 16 vCPUs (Intel Xeon), summing to 23 min.", "BoltzTraP2, band interpolation and Boltzmann transport (30 atoms, 14 bands, 519 irreducible k-points): 13 s on 4 vCPUs (Intel Xeon).", "Together these used 6.2 vCPU-hours."]}}